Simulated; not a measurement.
{"formula": "CsGdBeS3", "space_group": "Cmcm", "property": "refractive index and optical absorption", "method": {"name": "r²SCAN+rVV10 by independent particles, moved to HSE06's gap, without excitons, local fields, phonons or spin–orbit coupling", "program": "dft", "known_error": "We have no test on magnets, and in our tests on 54 other crystals with direct gaps over 1.2 eV, it missed the refractive index measured below the gap by 3% on average."}, "notes": ["In a magnet one shift for all transitions is crude, and those within an ion's own shell, which colour many such crystals, are missing. r²SCAN+rVV10 misplaces the f levels of Gd, so the transitions from or to them are unreliable.", "The onsets share the error of HSE06's gap. In our tests on 150 semiconductors to which it gave 1 to 4 eV, HSE06 missed the measured gap by 0.3 eV on average, and was up to about 1 eV too narrow in ionic ones.", "The remaining notes are on the crystal's structure and ground state.", "The gap in r²SCAN+rVV10 is typically 20 to 30% too narrow, by our tests.", "r²SCAN+rVV10 can choose the wrong magnetic order, or give one to a crystal that really has none."], "structure": {"cell": {"a": 3.923, "b": 15.226, "c": 10.497}, "sites": [["Cs", "4c", 0, 0.2644, 0.25], ["Gd", "4a", 0, 0, 0], ["Be", "4c", 0, 0.5435, 0.25], ["S", "4c", 0, 0.9562, 0.25], ["S", "8f", 0, 0.3867, 0.5796]], "relaxed_in": "r²SCAN+rVV10", "starting_structure": "a calculated one from the Open Quantum Materials Database"}, "values": {"refractive_index_at_long_wavelengths": 2.14, "electronic_permittivity": 4.57, "refractive_index_at_589_nm": 2.22, "refractive_index_at_589_nm_by_polarisation": {"along a": 2.26, "along b": 2.14, "along c": 2.26}, "birefringence_at_long_wavelengths": 0.098, "birefringence_at_589_nm": 0.12, "abbe_number": 18, "onset_of_direct_absorption_at_1_per_μm_eV": 3.63, "onset_above_band_gap_eV": 0.12, "onset_of_direct_absorption_at_10_per_μm_eV": 4.04, "direct_absorption_at_589_nm_per_μm": 0, "efficiency_of_an_ideal_solar_cell_0.5_μm_thick_by_direct_absorption_percent": 0.7}, "ground_state": {"method": "r²SCAN+rVV10", "program": "dft", "energy_above_hull_meV_per_atom": 41, "magnetic_order": "antiferromagnetic"}, "notes_on_the_results": {"notes": ["Every transition is moved up by 0.56 eV, which makes the least direct gap 3.59 eV, as in HSE06. The band gap in HSE06 is 3.51 eV, and without phonons nothing is absorbed between the two.", "The transition across r²SCAN+rVV10's least direct gap is weak: its Kane energy 2|p|²/m is 0.66 eV, as a mean over polarisations (2.0 along a, 0.00 along b and 0.00 along c). The first transition at that point whose mean Kane energy is 1 eV or more lies 0.68 eV higher.", "Some polarisation reaches 1 per μm at 3.59 eV, and at 3.98 eV all of them do, a spread of 0.38 eV. By axis, it is first reached at 3.59 eV along a, 3.98 eV along b and 3.81 eV along c.", "Up to 11 eV, the mean ε₂, smoothed by 0.1 eV, has a peak of 7.8 at 7.3 eV."]}, "run_times": {"this_property": ["HSE06 single point with band energies (24 atoms, 12 k-points, bands at 7 k-points, spin-polarised): 46 s on 32 vCPUs (Intel Xeon).", "r²SCAN+rVV10 single point with independent-particle optics (24 atoms, 72 k-points, 255 bands, k·p interpolation between the k-points, spin-polarised): 4.5 min on 16 vCPUs (Intel Xeon).", "r²SCAN+rVV10 single point with independent-particle optics (24 atoms, 72 k-points, 1 k-point for the optics, 97 empty bands, spin-polarised): 1.7 min on 16 vCPUs (Intel Xeon).", "Together these used 2.0 vCPU-hours."]}}